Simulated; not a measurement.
{"formula": "SnTaO3", "space_group": "C2", "property": "point defect", "of": {"defect": "F on O's site", "site": ["O", "4c", 0.1517, 0.6284, 0.3395]}, "method": {"name": "HSE06 supercell at one k-point, with the atoms held where r²SCAN left them after a search in PBEsol, and corrected for its size", "program": "VASP 6.6.1, with our DFT code for the band gap and the permittivities, and pydefect 0.10.1 for the correction", "known_error": "Twenty donors' levels were 0.13 eV from measured ones on average, but the eight deeper than 0.1 eV were 0.3 off and the worst 1.2; those tests had no host whose gap r²SCAN closes."}, "notes": ["The values leave out spin–orbit coupling."], "caution": "Some of these results are doubtful; see the notes after them.", "values": {"stable_charges": [1, 0], "further_charges_may_be_stable": true, "transition_levels": [{"charges": "+1/0", "above_valence_band_eV": 0.06, "below_conduction_band_eV": 0.0, "kind": "shallow donor"}]}, "structure": {"cell": {"a": 5.303, "b": 9.185, "c": 7.049, "beta": 103.35}, "sites": [["Sn", "2a", 0, 0, 0], ["Sn", "2a", 0, 0.3326, 0], ["Ta", "2b", 0, 0.1632, 0.5], ["Ta", "2b", 0, 0.5016, 0.5], ["O", "4c", 0.0486, 0.3298, 0.3336], ["O", "4c", 0.1436, 0.0267, 0.3299], ["O", "4c", 0.1517, 0.6284, 0.3395]], "relaxed_in": "r²SCAN", "starting_structure": "a calculated one from the Alexandria database"}, "ground_state": {"method": "r²SCAN", "program": "our DFT code", "energy_above_hull_meV_per_atom": 108, "magnetic_order": "none"}, "notes_on_the_results": {"notes": ["Charges from +1 to −1 were calculated, in a supercell of 60 atoms whose images lie 9.7 Å apart. There, at one mean-value k-point, away from Γ, VASP relaxed twelve defect structures with PBEsol, and then, with r²SCAN, the best at each charge that the defect held. A relaxation stops, often at its first step in the second functional, once it is predicted to gain under 4 meV more in the first or 8 meV in the second, and that gain is counted. One that runs out of steps may have up to 50 meV left. The size correction (after Kumagai and Oba) uses a static permittivity of 34 to 53 by axis, from our DFT code's perturbation theory with r²SCAN. That functional gives this crystal next to no gap, so the permittivity is a rough one, from a coarse k-mesh that avoids the points of high symmetry. Of three sites it is on the one that is lowest at a charge of +1, by 0.26 and 0.29 eV in PBEsol. Its other charges were started only there, and on another site its levels may differ.", "VASP then ran HSE06 on two of the defect's structures and on the perfect cell, with the atoms held. Those are the states that were stable in r²SCAN or might become so, and the hybrid hasn't tested any other charge. The valence-band top is the perfect cell's highest level, moved by r²SCAN's step from its k-point to the true top, and the gap of 0.1 eV is HSE06's by our DFT code.", "As the Fermi level rises through the gap, the defect's charge goes from +1 to 0. (+1/0) is shallow: no deeper state of its electron was found, and a hydrogen-like model with a calculated band mass of 0.11 free-electron masses binds it by under 0.01 eV. No negative state was found to be stable in the gap.", "Counting from the valence-band top, the study from r²SCAN's energies, in the same gap, has (+1/0) shallow, under 0.01 eV from the conduction-band bottom by a hydrogen-like model.", "At a charge of +1, it has 2 Ta at 2.11 to 2.14 Å and 1 O at 2.48 Å, where O had 2 Ta at 1.92 to 1.96 Å and 1 O at 2.51 Å.", "In HSE06 some of the charge is in a band at a charge of 0, so that state is left out.", "At a charge of −1 the extra electrons spread widely from each of the search's usual starting structures that settled in PBEsol, whose conduction band lies too low. So four distorted starting structures were relaxed again at a k-point where that band lies 0.21 eV higher. None gave a settled structure with those electrons localised in the gap. A DX centre isn't ruled out.", "These further numbers aren't settled. A state at a charge of 0 isn't counted, since some of the charge is in a band. If it is counted, then by HSE06's own states, at +1 and 0, (+1/0) lies 1.52 eV inside the conduction band. The energy of so spread an electron depends on the cell. At its one k-point, the perfect crystal's lowest empty level lies 1.68 eV above the conduction-band bottom, and the electron gains up to 0.13 eV by exchange with itself.", "With so narrow a gap in r²SCAN the bands are far from parabolic, so the band mass is rough, and so is a shallow level's depth. Only the nearest neighbours are listed, so longer bonds may be left out.", "A shallow level's depth isn't the hybrid's own, since the model takes its mass and permittivity from the study in r²SCAN. The level (+1/0) lies so near the valence-band top that the charge +1 may not be stable.", "In r²SCAN the crystal's bands meet or nearly do, so its step to the valence-band top is rough.", "The remaining notes are on the crystal's structure and ground state.", "The ground state's bands, in r²SCAN, touch or overlap only slightly, and that functional can close a real gap."]}, "run_times": {"this_property": ["Our DFT code, r²SCAN single point (10 atoms, 75 k-points): 5 s on 4 vCPUs (AMD EPYC 9R45).", "Our DFT code, HSE06 single point with band energies, 6 runs (10 atoms, 80 k-points): from 72 s (bands at 1 k-point) to 3.9 min (bands at 10 k-points) on 16 vCPUs, summing to 16 min.", "Our DFT code, HSE06 single point (10 atoms, 80 k-points): 64 s on 16 vCPUs (AMD EPYC).", "Our DFT code, r²SCAN single point with band energies (10 atoms, 147 k-points, bands at 4 k-points): 10 s on 4 vCPUs (AMD EPYC).", "Our DFT code, r²SCAN DFPT permittivity and Born charges with their ground state (10 atoms, 45 k-points): 6.4 min on 4 vCPUs (Intel Xeon 6975P-C).", "Our DFT code, r²SCAN DFPT Γ-point phonons with their ground state (10 atoms, 45 k-points): 38 min on 4 vCPUs (Intel Xeon Platinum 8488C).", "pydefect, finite-size charge corrections, 12 runs: 2 to 4 s each on 4 vCPUs, summing to 30 s.", "Its runs, timed or not, include those on the perfect crystal, and the semilocal search for the defect's structures."]}}